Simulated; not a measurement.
{"formula": "In2O3", "space_group": "C2/m", "property": "refractive index and optical absorption", "method": {"name": "r²SCAN by independent particles, moved to HSE06's gap, without excitons, local fields, phonons or spin–orbit coupling", "program": "dft", "known_error": "In our tests on 54 crystals with direct gaps over 1.2 eV, it missed the refractive index measured below the gap by 3% on average, while Abbe numbers were about a quarter too high, and absorption near the edge was often only half the measured."}, "notes": ["The onsets share the error of HSE06's gap. In our tests on 31 oxides and halides of Zn, Cd, Ga, In, Ge, Sn or Sb, HSE06's gap was nearly always narrower than the measured one, by 0.55 eV on average.", "The remaining notes are on the crystal's structure and ground state.", "The gap of an oxide of Zn, Cd, In or tetravalent Sn in r²SCAN is often half the real one."], "caution": "The crystal's structure or ground state is in some doubt; see the notes after the results.", "values": {"refractive_index_at_long_wavelengths": 2.01, "electronic_permittivity": 4.05, "refractive_index_at_589_nm": 2.09, "refractive_index_at_589_nm_by_polarisation": {"at 30° from a": 2.08, "along b": 2.09, "at 14° from c": 2.09}, "birefringence_at_long_wavelengths": 0.022, "birefringence_at_589_nm": 0.01, "abbe_number": null, "onset_of_direct_absorption_at_1_per_μm_eV": 2.67, "onset_above_band_gap_eV": 0.15, "onset_of_direct_absorption_at_10_per_μm_eV": 3.78, "direct_absorption_at_589_nm_per_μm": 0, "efficiency_of_an_ideal_solar_cell_0.5_μm_thick_by_direct_absorption_percent": 8.5}, "measured": ["Measured on In2O3 (Ia-3): electronic permittivity 4.5.", "Measured on In2O3 (bixbyite, Ia-3): electronic permittivity 4.6.", "Measured on In2O3 (cubic, Ia-3): refractive index 2.093 (at 589 nm).", "Measured on In2O3 (Ia-3): refractive index 2.0778 (at 643.8 nm, minimum-deviation prism).", "Measured on In2O3 (Ia-3): refractive index 1.95 (at 1250 nm).", "Measured on In2O3 (Ia-3): refractive index 2.093 (at 589.3 nm, minimum-deviation prism).", "Measured on In2O3 (cubic, Tl2O3 type, Ia-3): refractive index 2.08 (at 589.3 nm)."], "structure": {"cell": {"a": 12.125, "b": 3.305, "c": 6.862, "beta": 106.33}, "sites": [["In", "4i", 0.1332, 0, 0.3245], ["In", "4i", 0.3512, 0, 0.173], ["O", "4i", 0.16, 0, 0.0326], ["O", "4i", 0.2069, 0, 0.6443], ["O", "4i", 0.473, 0, 0.7031]], "relaxed_in": "r²SCAN", "starting_structure": "a calculated one from the Alexandria database"}, "ground_state": {"method": "r²SCAN", "program": "dft", "energy_above_hull_meV_per_atom": 87, "magnetic_order": "none"}, "notes_on_the_results": {"notes": ["Every transition is moved up by 0.97 eV, which makes the least direct gap 2.59 eV, as in HSE06. The band gap in HSE06 is 2.52 eV, and without phonons nothing is absorbed between the two.", "The transition across r²SCAN's least direct gap, at Γ, is allowed: its Kane energy 2|p|²/m is 1.84 eV, as a mean over polarisations.", "Some polarisation reaches 1 per μm at 2.60 eV, and at 3.13 eV all of them do, a spread of 0.53 eV. The first polarisation lies at 5° from c and the last perpendicular to the bc plane, 87° apart.", "The mean index rises by 0.0928 from 656 to 486 nm, for an Abbe number of 11.7, which doesn't count, since the crystal absorbs at or near those wavelengths.", "Sunlight (AM1.5G) offers 6.0 mA/cm² above the band gap of 2.52 eV, of which a film 500 nm thick on a mirror, with no reflection at its front, absorbs 4.2 by direct transitions. With only the radiative loss of a perfect absorber with that gap, a film's efficiency would be 8.5%.", "The remaining notes are on the crystal's structure and ground state.", "The crystal lies 87 meV per atom above another structure of this formula, a measured one (COD 2310009) in space group Ia-3."]}, "run_times": {"this_property": ["HSE06 single point with band energies (10 atoms, 80 k-points, bands at 6 k-points): 14 s on 16 vCPUs (AMD EPYC).", "r²SCAN single point with independent-particle optics (10 atoms, 144 k-points, 74 bands, k·p interpolation between the k-points): 40 s on 4 vCPUs (AMD EPYC).", "r²SCAN single point with independent-particle optics (10 atoms, 144 k-points, 1 k-point for the optics, 15 empty bands): 11 s on 4 vCPUs (AMD EPYC).", "Together these used 7.1 vCPU-minutes."]}}